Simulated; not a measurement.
{"formula": "Ca2Ta2O7", "space_group": "C2", "property": "relaxed structure and ground state", "method": {"name": "BLYP", "program": "dft", "in_general": "The crystal is relaxed with density functional theory in a plane-wave PAW code, using BLYP, a GGA functional, with spin. DFT starts from a learned potential's guess (PET-MAD or PET-OMat) where that lies near the starting structure, and from the starting structure too where the guess goes far. A few collinear magnetic orders are tried wherever a moment survives, and the relaxation keeps the starting symmetry unless such an order lowers it. All this is at 0 K, for perfectly ordered crystals, without zero-point energy, spin–orbit coupling, a Hubbard U or long-range dispersion forces."}, "structure": {"cell": {"a": 12.929, "b": 7.512, "c": 43.33, "beta": 95.69}, "sites": [["Ca", "2a", 0, -0.0063, 0], ["Ca", "2b", 0, 0, 0.5], ["Ca", "4c", 0.0315, 0.2999, 0.3574], ["Ca", "4c", 0.0696, 0.7898, 0.9276], ["Ca", "4c", 0.0752, 0.0402, 0.7148], ["Ca", "4c", 0.0846, 0.7512, 0.5743], ["Ca", "4c", 0.0973, 0.258, 0.5698], ["Ca", "4c", 0.1301, 0.5503, 0.8542], ["Ca", "4c", 0.1191, 0.2791, 0.1383], ["Ca", "4c", 0.132, 0.7708, 0.1375], ["Ca", "4c", 0.1627, 0.4915, 0.4315], ["Ca", "4c", 0.1697, 0.7656, 0.2855], ["Ca", "4c", 0.1838, 0.2687, 0.7877], ["Ca", "4c", 0.194, 0.2598, 0.293], ["Ca", "4c", 0.2488, 0.2388, 0.0023], ["Ta", "2a", 0, 0.5367, 0], ["Ta", "2b", 0, 0.5083, 0.5], ["Ta", "4c", 0.0383, 0.7771, 0.3548], ["Ta", "4c", 0.0615, 0.2625, 0.9308], ["Ta", "4c", 0.0599, 0.5299, 0.2101], ["Ta", "4c", 0.0654, 0.0307, 0.219], ["Ta", "4c", 0.0707, 0.5013, 0.7162], ["Ta", "4c", 0.116, 0.0202, 0.8556], ["Ta", "4c", 0.1331, 0.0289, 0.4281], ["Ta", "4c", 0.1869, 0.7798, 0.7838], ["Ta", "4c", 0.1884, 0.0107, 0.0701], ["Ta", "4c", 0.1896, 0.5112, 0.0718], ["Ta", "4c", 0.2119, 0.022, 0.6421], ["Ta", "4c", 0.2101, 0.5227, 0.641], ["Ta", "4c", 0.2483, 0.7622, 0.4978], ["O", "4c", 0.0045, 0.7099, 0.3114], ["O", "4c", 0.0048, 0.5114, 0.4535], ["O", "4c", 0.0077, 0.0067, 0.4495], ["O", "4c", 0.0128, 0.3146, 0.3054], ["O", "4c", 0.0142, 0.03, 0.1711], ["O", "4c", 0.02, 0.2813, 0.216], ["O", "4c", 0.0358, 0.0565, 0.0619], ["O", "4c", 0.0416, 0.5579, 0.2579], ["O", "4c", 0.0567, 0.4154, 0.0845], ["O", "4c", 0.0555, 0.1798, 0.8858], ["O", "4c", 0.0589, 0.802, 0.876], ["O", "4c", 0.0617, 0.9749, 0.6496], ["O", "4c", 0.0616, 0.3211, 0.9752], ["O", "4c", 0.0607, 0.52, 0.1653], ["O", "4c", 0.0657, 0.7199, 0.9775], ["O", "4c", 0.0651, 0.604, 0.6289], ["O", "4c", 0.0702, 0.2363, 0.4071], ["O", "4c", 0.0712, 0.8361, 0.4006], ["O", "4c", 0.0828, 0.9761, 0.7738], ["O", "4c", 0.0924, 0.5826, 0.7964], ["O", "4c", 0.0977, 0.0303, 0.264], ["O", "4c", 0.1026, 0.3072, 0.5086], ["O", "4c", 0.1027, 0.71, 0.5052], ["O", "4c", 0.1141, 0.7809, 0.2133], ["O", "4c", 0.1353, 0.5174, 0.0267], ["O", "4c", 0.1404, 0.7558, 0.0792], ["O", "4c", 0.1402, 0.5753, 0.3624], ["O", "4c", 0.149, 0.9344, 0.3429], ["O", "4c", 0.1589, 0.4517, 0.9229], ["O", "4c", 0.159, 0.2731, 0.6352], ["O", "4c", 0.1571, 0.3165, 0.7364], ["O", "4c", 0.1616, 0.7146, 0.7389], ["O", "4c", 0.1743, 0.0831, 0.9418], ["O", "4c", 0.1809, 0.5235, 0.6857], ["O", "4c", 0.1841, 0.9752, 0.024], ["O", "4c", 0.1867, 0.2357, 0.8395], ["O", "4c", 0.1867, 0.988, 0.5962], ["O", "4c", 0.1914, 0.8415, 0.8297], ["O", "4c", 0.1949, 0.043, 0.1167], ["O", "4c", 0.203, 0.101, 0.2076], ["O", "4c", 0.2082, 0.463, 0.2223], ["O", "4c", 0.2094, 0.2013, 0.4572], ["O", "4c", 0.2117, 0.8155, 0.4533], ["O", "4c", 0.2283, 0.0075, 0.5138], ["O", "4c", 0.2344, 0.0399, 0.6892], ["O", "4c", 0.2344, 0.2688, 0.3513], ["O", "4c", 0.234, 0.5326, 0.5963], ["O", "4c", 0.2366, 0.2582, 0.0629], ["O", "4c", 0.2431, 0.4927, 0.1155]], "relaxed_in": "BLYP", "starting_structure": "a measured one from the Crystallography Open Database", "before_relaxation": {"space_group": "C2", "cell": {"a": 12.726, "b": 7.38, "c": 42.358, "beta": 95.77}, "sites": [["Ca", "2a", 0, 0, 0], ["Ca", "2b", 0, 0.017, 0.5], ["Ca", "4c", 0.0329, 0.277, 0.3564], ["Ca", "4c", 0.0643, 0.768, 0.9269], ["Ca", "4c", 0.0737, 0.0261, 0.7142], ["Ca", "4c", 0.1011, 0.7537, 0.5693], ["Ca", "4c", 0.1043, 0.267, 0.5716], ["Ca", "4c", 0.1237, 0.515, 0.8587], ["Ca", "4c", 0.1274, 0.2707, 0.1422], ["Ca", "4c", 0.1275, 0.7757, 0.1409], ["Ca", "4c", 0.1521, 0.5176, 0.4274], ["Ca", "4c", 0.1764, 0.7809, 0.2878], ["Ca", "4c", 0.1838, 0.267, 0.7875], ["Ca", "4c", 0.1858, 0.2807, 0.2889], ["Ca", "4c", 0.2469, 0.2422, 0.0023], ["Ta", "2a", 0, 0.5389, 0], ["Ta", "2b", 0, 0.5151, 0.5], ["Ta", "4c", 0.0361, 0.7717, 0.3559], ["Ta", "4c", 0.0606, 0.2609, 0.9306], ["Ta", "4c", 0.0618, 0.5286, 0.2112], ["Ta", "4c", 0.0659, 0.0284, 0.2184], ["Ta", "4c", 0.0715, 0.5022, 0.7159], ["Ta", "4c", 0.1174, 0.017, 0.8559], ["Ta", "4c", 0.1305, 0.0341, 0.4284], ["Ta", "4c", 0.186, 0.776, 0.7839], ["Ta", "4c", 0.1892, 0.0075, 0.0707], ["Ta", "4c", 0.1894, 0.508, 0.0717], ["Ta", "4c", 0.2112, 0.021, 0.642], ["Ta", "4c", 0.2126, 0.523, 0.641], ["Ta", "4c", 0.2482, 0.7679, 0.4982], ["O", "4c", 0.0022, 0.713, 0.3122], ["O", "4c", 0.003, 0.517, 0.4538], ["O", "4c", 0.0062, 0.009, 0.4492], ["O", "4c", 0.0145, 0.316, 0.3046], ["O", "4c", 0.0176, 0.024, 0.1706], ["O", "4c", 0.0185, 0.282, 0.2163], ["O", "4c", 0.0361, 0.057, 0.0629], ["O", "4c", 0.044, 0.562, 0.2583], ["O", "4c", 0.0546, 0.426, 0.0843], ["O", "4c", 0.0563, 0.188, 0.8849], ["O", "4c", 0.0585, 0.8, 0.875], ["O", "4c", 0.0595, 0.983, 0.6489], ["O", "4c", 0.0603, 0.323, 0.9753], ["O", "4c", 0.0627, 0.512, 0.1662], ["O", "4c", 0.0661, 0.723, 0.9772], ["O", "4c", 0.0674, 0.603, 0.628], ["O", "4c", 0.0701, 0.24, 0.4066], ["O", "4c", 0.0728, 0.836, 0.402], ["O", "4c", 0.0803, 0.973, 0.7738], ["O", "4c", 0.0926, 0.579, 0.7965], ["O", "4c", 0.1, 0.034, 0.2633], ["O", "4c", 0.1004, 0.313, 0.5069], ["O", "4c", 0.1031, 0.72, 0.5064], ["O", "4c", 0.1182, 0.781, 0.2124], ["O", "4c", 0.1364, 0.515, 0.0267], ["O", "4c", 0.1399, 0.759, 0.0788], ["O", "4c", 0.1408, 0.573, 0.3629], ["O", "4c", 0.1449, 0.937, 0.3429], ["O", "4c", 0.1563, 0.454, 0.9223], ["O", "4c", 0.1603, 0.274, 0.6346], ["O", "4c", 0.16, 0.322, 0.7363], ["O", "4c", 0.1611, 0.717, 0.7388], ["O", "4c", 0.1745, 0.091, 0.9425], ["O", "4c", 0.1815, 0.52, 0.6857], ["O", "4c", 0.1834, 0.974, 0.0248], ["O", "4c", 0.1865, 0.233, 0.8399], ["O", "4c", 0.1889, 0.991, 0.596], ["O", "4c", 0.1946, 0.851, 0.8291], ["O", "4c", 0.1969, 0.041, 0.1171], ["O", "4c", 0.2046, 0.101, 0.2053], ["O", "4c", 0.208, 0.458, 0.2259], ["O", "4c", 0.2142, 0.209, 0.4563], ["O", "4c", 0.2135, 0.819, 0.4537], ["O", "4c", 0.2274, 0.013, 0.5136], ["O", "4c", 0.2336, 0.042, 0.6888], ["O", "4c", 0.2345, 0.271, 0.3513], ["O", "4c", 0.2348, 0.532, 0.5962], ["O", "4c", 0.2377, 0.262, 0.0633], ["O", "4c", 0.2466, 0.492, 0.1156]]}}, "values": {"volume_Å3_per_atom": 13.6, "density_g_per_cm3": 6.15, "formation_energy_eV_per_atom": -3.217, "band_gap_eV": 3.27, "least_direct_gap_eV": 3.33, "magnetic_order": "none"}, "measured": ["The calculation began from the structure of COD 1526160 (Grey et al., Journal of Solid State Chemistry, 2001)."], "notes_on_the_results": {"notes": ["Relaxed Ca₂Ta₂O₇: space group C2, 154 atoms in the primitive cell, 13.60 Å³ per atom, 6.15 g/cm³", "Neighbours: Ca1, Ca5 and Ca7 have 8 O at 2.42 to 2.88 Å [distorted CaO₈ cube]. Ca2 and Ca13 have 8 O (2 at 2.20 to 2.25 and 6 at 2.55 to 2.95 Å, the nearest two 172 to 177° apart) [distorted CaO₈ hexagonal bipyramid]. Ca3 and Ca4 have 7 O at 2.22 to 2.80 Å [1 more O at 3.23 to 3.27 Å]. Ca6 and Ca11 have 8 O (6 at 2.34 to 2.67 and 2 at 3.04 to 3.13 Å) [more O from 3.71 Å]. Ca8 has 8 O (6 at 2.34 to 2.59 and 2 at 3.05 to 3.29 Å) [1 more O at 3.62 Å]. Ca9 has 7 O at 2.27 to 2.78 Å. Ca10 and Ca12 have 7 O at 2.31 to 2.94 Å [more O from 3.14 Å]. Ca14 has 9 O (6 at 2.40 to 2.53 and 3 at 3.26 to 3.44 Å) [3 more O at 3.84 to 3.94 Å]. Ca15 has 8 O at 2.32 to 2.94 Å. Ta1, Ta2, Ta5, Ta6, Ta8, Ta9, Ta11 and Ta13 have 6 O at 1.93 to 2.14 Å [TaO₆ octahedron, uneven bonds, angles 80 to 100°]. Ta3, Ta4, Ta10, Ta12, Ta14 and Ta15 have 6 O at 1.95 to 2.04 Å [TaO₆ octahedron, angles 82 to 101°]. Ta7 has 6 O at 1.94 to 2.17 Å [TaO₆ octahedron, uneven bonds, angles 81 to 109°]. O1, O18, O23, O27, O30, O32, O33, O34 and O42 have 2 Ta at 1.96 to 2.17 Å (131 to 146° apart) and 2 Ca (1 at 2.46 to 2.63 and 1 at 2.85 to 3.13 Å). O2, O3, O4, O11, O14, O15, O17, O21, O31, O35, O36, O37, O39 and O45 have 1 Ta at 1.93 to 2.04 Å and 3 Ca at 2.20 to 2.57 Å. O5, O7, O12, O13, O16, O20, O22, O25, O26, O38, O43, O44, O46, O47, O48 and O49 have 2 Ta at 1.95 to 2.14 Å (134 to 140° apart) and 2 Ca at 2.49 to 2.95 Å. O6, O9, O24, O28, O40 and O41 have 2 Ta at 1.96 to 2.01 Å (140 to 147° apart) and 1 Ca at 2.60 to 2.89 Å. O8 and O10 have 2 Ta at 1.97 to 2.12 Å (134 to 146° apart) and 2 Ca (1 at 2.49 to 2.51 and 1 at 3.26 to 3.29 Å). O19 has 2 Ta at 2.01 Å (138° apart) and 2 Ca at 2.59 and 2.60 Å. O29 has 2 Ta at 1.95 and 2.02 Å (141° apart) and 2 Ca at 2.80 and 3.05 Å. The shortest Ca–Ta distance is 3.43 Å, Ca–Ca 3.65 Å and Ta–Ta 3.72 Å.", "DFT ends in this structure from the starting structure. From a learned potential's guess it ends with 6 of the 154 atoms over 0.15 Å from their places here, by up to 0.46 Å for Ca. That is 31 meV higher for all 154 atoms together.", "Formation energy: −3.217 eV per atom, from fcc Ca (space group Fm-3m), bcc Ta (space group Im-3m) and O₂ molecules.", "Magnetism: no moments survive from a start with parallel spins.", "Band gap (BLYP): 3.27 eV, indirect, from the zone-boundary point k = (1, 0, 0) to Γ. The least direct gap is 3.33 eV, at Γ. Here k is in the reciprocal axes of the conventional cell."]}, "run_times": {"this_calculation": ["The learned potential PET-MAD, first guess at the structure, which DFT may not use (154 atoms): 81 s on 4 vCPUs (Intel Xeon).", "BLYP single point, 4 runs (154 atoms): from 2.1 min to 2.6 min (both of those: 25 k-points) on 16 vCPUs, summing to 9.1 min.", "BLYP relaxation, 3 runs (154 atoms, 9 k-points): from 2.8 min (8 steps) to 3.4 min (13 steps) on 16 vCPUs, summing to 9.5 min.", "BLYP single point with band energies, 2 runs (154 atoms, 9 k-points): 3.5 min (bands at 24 k-points) and 6.8 min (bands at 20 k-points) on 16 vCPUs.", "Together these used 7.8 vCPU-hours."]}}